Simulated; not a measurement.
{"formula": "GaCrTaO6", "space_group": "P4_2nm", "property": "orbital make-up of the electronic states", "method": {"name": "r²SCAN+U (U = 1 eV on Cr), with Löwdin's projections of the states", "program": "our DFT code", "known_error": "In our tests on eleven compounds of Cr to Ni, VASP's U, which acts on other orbitals than our DFT code's, gave the d states 1 to 9 points more of the valence edge, in one made the lowest empty state another band's, and moved the d states' centre up by up to 0.4 eV and the anion's p down by up to 0.6 in the five where those were compared, while another choice of orbitals often changes a share by 10 to 60% of itself."}, "notes": ["Our DFT code projects the states on free atoms' orbitals, made orthogonal by Löwdin's method, and our own script averages over energy, so counts and shares are approximate.", "A shell's centre is the mean energy of the middle 80% of its filled states, over all its element's atoms, and its marks are the means around their 10% and 90% points. Its count includes its share of the bonds, so a formally empty shell has one too.", "What a shell has below the lowest energy that is counted, as in the 2s bands of N, O and F, is left out, so its count can be short.", "Energies are from the valence-band top, and states are counted down to −12 eV, or −17 for Ga 4s. A shell may have gaps between its marks, so its centre is a mean and needn't be a level. Weight in a distant band can pull a mark far out, and the centre too.", "The U lowers the filled states of the shell that it acts on and raises the empty ones, so these figures depend on its size.", "The shares of the highest filled and the lowest empty state are means over any states that are degenerate with them. Those within 0.3 eV can differ, since a flatter band nearby can outweigh that state.", "The rest of the states lies in shells that aren't named, such as most elements' outer s, or in no orbital, as between the atoms. Most metals' empty p shells aren't projected on, so their neighbours' counts and shares take in part of that weight.", "These states are calculated without spin–orbit coupling, which would split Ta 5d.", "The remaining notes are on the crystal's structure and ground state.", "r²SCAN+U can choose the wrong magnetic order, or give one to a crystal that really has none."], "caution": "The crystal's structure or ground state is in some doubt; see the notes after the results.", "values": {"filled_shells": {"Ga 4s": {"electrons_per_atom": 0.5, "centre_eV": -6.49, "lower_mark_eV": -7.3, "upper_mark_eV": -3.1}, "Ga 4p": {"electrons_per_atom": 0.7, "centre_eV": -4.59, "lower_mark_eV": -6.1, "upper_mark_eV": -2.0}, "Cr 3d": {"electrons_per_atom": 3.9, "centre_eV": -3.14, "lower_mark_eV": -5.7, "upper_mark_eV": -0.5}, "Ta 5d": {"electrons_per_atom": 2.2, "centre_eV": -4.37, "lower_mark_eV": -6.3, "upper_mark_eV": -2.1}, "O 2p": {"electrons_per_atom": 4.9, "centre_eV": -3.11, "lower_mark_eV": -5.8, "upper_mark_eV": -1.0}}, "shares_within_0.3_eV_of_the_valence_band_top_percent": {"O 2p": 58, "Cr 3d": 37, "Ta 5d": 2, "the rest": 3}, "shares_within_0.3_eV_of_the_conduction_band_bottom_percent": {"Cr 3d": 60, "O 2p": 33, "Ta 5d": 4, "Ga 4p": 1, "the rest": 3}, "shares_of_the_highest_filled_state_percent": {"O 2p": 58, "Cr 3d": 39, "Ta 5d": 1, "the rest": 2}, "shares_of_the_lowest_empty_state_percent": {"Cr 3d": 58, "O 2p": 34, "Ta 5d": 6, "the rest": 3}, "other_spins_edge_below_the_valence_band_top_eV": 0.25, "other_spins_edge_above_the_conduction_band_bottom_eV": 1.76, "top_and_bottom_have_opposite_spins": false}, "structure": {"cell": {"a": 4.56, "c": 8.979}, "sites": [["Ga", "2a", 0, 0, 0], ["Cr", "2a", 0, 0, 0.3315], ["Ta", "2a", 0, 0, 0.6624], ["O", "4c", 0.1937, 0.1937, 0.1705], ["O", "4c", 0.1968, 0.1968, 0.4971], ["O", "4c", 0.2061, 0.2061, 0.8316]], "relaxed_in": "r²SCAN+U (U = 1 eV on Cr)", "starting_structure": "a calculated one from the Alexandria database"}, "ground_state": {"method": "r²SCAN+U", "program": "our DFT code", "energy_above_hull_meV_per_atom": 58, "magnetic_order": "ferromagnetic", "kind_of_order_is_decided_in_this_method": false}, "notes_on_the_results": {"notes": ["The remaining notes are on the crystal's structure and ground state.", "The magnetic order is undecided, since the lowest states are too close to rank with confidence.", "The gap depends on the order: in r²SCAN+U and on the same k-points, another state, with opposed spins and no net moment, has a gap that is 0.32 eV wider.", "The electrons with a U may settle in several states, and this is the lowest that a search found in this cell.", "In our tests on oxides of tetravalent or pentavalent Cr, so narrow a gap in r²SCAN with a U was typically a quarter of HSE06's. So it may be several times too narrow, though the only one that we could set against measurement was too wide."]}, "run_times": {"this_property": ["Our DFT code, r²SCAN+U single point with density of states (18 atoms, 196 k-points, 1,008-point k-mesh for the density of states, spin-polarised): 59 s on 16 vCPUs (AMD EPYC)."]}}